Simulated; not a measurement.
{"formula": "La2Zn2O5", "space_group": "Pnma", "property": "point defect", "of": {"defect": "N on O's site", "site": ["O", "4c", 0.399, 0.25, 0.8775]}, "method": {"name": "HSE06 supercell at one k-point, with the atoms held where r²SCAN left them after a search in PBEsol, and corrected for its size", "program": "VASP 6.6.1, with our DFT code for the band gap and the permittivities, and pydefect 0.10.1 for the correction", "known_error": "Only two deep acceptors' levels were checked, which were 0.06 and 0.13 eV deeper than measured; it binds localised holes less deeply than our study in r²SCAN, by up to 2 eV in the widest gaps."}, "notes": ["Charges from +1 to −1 were calculated, in a supercell of 144 atoms whose images lie 11.4 Å apart. There, at one mean-value k-point, away from Γ, VASP relaxed twelve defect structures with PBEsol, and then, with r²SCAN, the best at each charge that the defect held. A relaxation stops, often at its first step in the second functional, once it is predicted to gain under 4 meV more in the first or 8 meV in the second, and that gain is counted. One that runs out of steps may have up to 50 meV left. The size correction (after Kumagai and Oba) uses a static permittivity of 23 to 27 by axis. Of three sites it is on the one that is lowest at a charge of −1, by 0.03 and 0.35 eV in PBEsol. Its other charges were started only there, and on another site its levels may differ.", "Only the nearest neighbours are listed, so longer bonds may be left out.", "The remaining notes are on the crystal's structure and ground state.", "The gap of an oxide of Zn, Cd, In or tetravalent Sn in r²SCAN is often half the real one."], "caution": "Some of these results are doubtful; see the notes after them.", "values": {"host_band_gap_eV": 3.4, "stable_charges": [0, -1], "further_charges_may_be_stable": true, "transition_levels": [{"charges": "0/-1", "above_valence_band_eV": 0.36, "below_conduction_band_eV": 3.04}]}, "structure": {"cell": {"a": 5.545, "b": 15.868, "c": 5.682}, "sites": [["La", "8d", 0.0288, 0.1133, 0.4882], ["Zn", "4a", 0, 0, 0], ["Zn", "4c", 0.0439, 0.25, 0.9487], ["O", "4c", 0.399, 0.25, 0.8775], ["O", "8d", 0.0353, 0.6415, 0.9189], ["O", "8d", 0.2143, 0.5174, 0.2878]], "relaxed_in": "r²SCAN", "starting_structure": "a calculated one from the Alexandria database"}, "ground_state": {"method": "r²SCAN", "program": "our DFT code", "energy_above_hull_meV_per_atom": 52, "magnetic_order": "none"}, "notes_on_the_results": {"notes": ["VASP then ran HSE06 on two of the defect's structures and on the perfect cell, with the atoms held. Those are the states that were stable in r²SCAN or might become so, and the hybrid hasn't tested any other charge. The valence-band top is the perfect cell's highest level, moved by r²SCAN's step from its k-point to the true top, and the gap of 3.4 eV is HSE06's by our DFT code.", "As the Fermi level rises through the gap, the defect's charge goes from 0 to −1. (0/−1) lies 0.36 eV above the valence-band top and 3.04 eV below the conduction-band bottom. No positive state was found to be stable in the gap (but no starting structure put a second hole into the first one's distortion).", "Counting from the valence-band top, the study from r²SCAN's energies, in the same gap, has (0/−1) at 0.30 eV. That study's energy at a charge of 0 isn't plain r²SCAN's, whose self-interaction tends to spread a carrier. The trapped hole's energy is taken from its orbital, as calculated in the same structure without that carrier.", "At a charge of −1, it has 2 Zn at 1.95 Å and 2 La at 2.36 Å, where O had 2 Zn at 2.01 Å and 2 La at 2.41 Å. At a charge of 0, with one unpaired electron and 73% of the atoms' spin on one N, it has 2 Zn at 1.98 Å and 2 La at 2.45 Å, where O had 2 Zn at 2.01 Å and 2 La at 2.41 Å.", "With self-interaction taken out, the study in r²SCAN traps a hole 0.30 eV from the valence-band top, at a charge of 0. Methods can differ by half an eV or more on such a carrier, even on one structure.", "HSE06 often makes so wide a gap too narrow, by a few tenths of an eV or, in the widest, by over 2 eV, so levels may lie further from one edge or both than is given, and one just inside the true gap may be missed."]}, "run_times": {"this_property": ["Our DFT code, r²SCAN single point (36 atoms, 18 k-points): 64 s on 4 vCPUs (AMD EPYC 7R43).", "Our DFT code, HSE06 single point (36 atoms, 18 k-points): 6.5 min on 16 vCPUs (AMD EPYC).", "Our DFT code, r²SCAN single point with band energies (36 atoms, 36 k-points, bands at 4 k-points): 33 s on 4 vCPUs (Intel Xeon 6975P-C).", "Our DFT code, r²SCAN DFPT Γ-point phonons, permittivity and Born charges with their ground state (36 atoms, 32 k-points, further k-points of its own for the field's response): 10 s on one H100 GPU.", "pydefect, finite-size charge corrections, 16 runs: 2 to 8 s each on 4 vCPUs, summing to 56 s.", "Its runs, timed or not, include those on the perfect crystal, and the semilocal search for the defect's structures."]}}